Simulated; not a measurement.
{"formula": "Sr2CuAuP2", "space_group": "P-6m2", "property": "Mössbauer parameters", "of": {"nucleus": "197Au"}, "method": {"name": "r²SCAN", "program": "dft", "known_error": "Those of linear gold(I) were 11 to 38% too small, and those of square-planar gold(III) up to 1.9 mm/s off, most of all where the measured one is near zero."}, "notes": ["Spin–orbit coupling is left out, which can move the gradients at and beside Au. In our tests it moved some heavy elements' by next to nothing, and Bi's in Bi₂Se₃ by over half.", "The line was fitted to shifts from −1.47 to +2.45 mm/s, so one outside that range may be further off."], "values": {"sites": {"Au": {"isomer_shift_mm_per_s": null, "quadrupole_splitting_mm_per_s": 6.51, "Vzz_1e21_V_per_m2": 61.4, "asymmetry": 0, "Vzz_axis": "along c"}}}, "structure": {"cell": {"a": 4.235, "c": 8.511}, "sites": [["Sr", "2g", 0, 0, 0.2459], ["Cu", "1c", "1/3", "2/3", 0], ["Au", "1f", "2/3", "1/3", 0.5], ["P", "1d", "1/3", "2/3", 0.5], ["P", "1e", "2/3", "1/3", 0]], "relaxed_in": "r²SCAN", "starting_structure": "a calculated one from the Open Quantum Materials Database"}, "ground_state": {"method": "r²SCAN", "program": "dft", "energy_above_hull_meV_per_atom": 21, "magnetic_order": "none"}, "notes_on_the_results": {"notes": ["The parameters are for atoms at rest. Velocities are for the γ ray of 77.3 keV. The splitting has the sign of eQVzz, for the ground level's tabulated quadrupole moment Q of +547 mb (Stone, IAEA, INDC(NDS)-0833, 2021).", "At Au the isomer shift comes out as +3.75 mm/s.", "By Löwdin's projections in the DFT code, Au's d orbitals hold 9.59 electrons, and dxy + dx²−y² − (dxz + dyz)/2 − dz² is −0.04, with z along the axis of Vzz. These counts move charge from anions to cations, so they compare only between sites with like neighbours, and to about 0.03 electron. A positive imbalance makes Vzz more positive, but uneven p orbitals, which aren't counted, often outweigh it.", "The isomer shift is against a source in Pt, from the density at the nucleus by a straight line that is fitted to the measured shifts of 12 sites. It misses those by nearly a fifth of their range, so the shift isn't given as a value."]}, "run_times": {"this_property": ["r²SCAN single point with electric field gradients (6 atoms, 3,610 k-points): 2.1 min on 4 vCPUs (Intel Xeon).", "r²SCAN single point with electric field gradients on a coarser k-mesh as a check (6 atoms, 1,800 k-points): 62 s on 4 vCPUs (Intel Xeon).", "r²SCAN single point (6 atoms, 864 k-points): 21 s on 4 vCPUs (AMD EPYC).", "Together these used 14 vCPU-minutes."]}}